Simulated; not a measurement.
{"formula": "InSb4F13", "space_group": "I-4", "property": "spin–orbit splittings at the band edges", "method": {"name": "r²SCAN with spin–orbit coupling", "program": "dft", "known_error": "In our tests on 11 semiconductors with no atom heavier than tellurium, r²SCAN's split-off energies were typically 5% under the measured ones (in Carrier and Wei, arXiv:cond-mat/0403409), while its gaps are usually too narrow, and its spin splittings have had only one test against measurement (Sakano et al., arXiv:1205.3005)."}, "notes": ["The bands, and so the gap, were made self-consistent with spin–orbit coupling, with no atom moved.", "Coordinates of k are in the reciprocal axes of the conventional cell.", "The remaining notes are on the crystal's structure and ground state.", "The gap of a halide in r²SCAN is typically 25 to 35% too narrow, by our tests."], "values": {"r²SCAN_gap_without_the_coupling_eV": 4.26, "r²SCAN_gap_with_the_coupling_eV": 4.22, "valence_top_at": "Γ", "conduction_bottom_at": "zone-boundary point k = (1, 0, 0)", "valence_spin_splitting_meV": 0, "valence_spin_splitting_coefficient_α_eV_Å": "under 0.05", "conduction_spin_splitting_meV": 0, "conduction_spin_splitting_coefficient_α_eV_Å": 0.1}, "structure": {"cell": {"a": 9.563, "c": 6.526}, "sites": [["In", "2a", 0, 0, 0], ["Sb", "8g", 0.0228, 0.2999, 0.4968], ["F", "2c", 0, 0.5, 0.25], ["F", "8g", 0.0715, 0.8494, 0.6578], ["F", "8g", 0.082, 0.3686, 0.9022], ["F", "8g", 0.0996, 0.7658, 0.2787]], "relaxed_in": "r²SCAN", "starting_structure": "a guess, made by putting other elements into another crystal's structure, and relaxing or resizing it with learned potentials"}, "ground_state": {"method": "r²SCAN", "program": "dft", "energy_above_hull_meV_per_atom": 44, "magnetic_order": "none"}, "notes_on_the_results": {"notes": ["Without the coupling, neither edge is a threefold level that lies clear of the other bands, so no split-off energy is given.", "Spins at the valence edge: the band's two branches lie within 1 meV of each other. Near Γ they have no splitting that is linear in k, or one with a coefficient under 0.05 eV Å. The fit gives about 0.006, which is too small to be resolved here.", "Spins at the conduction edge: the band's two branches lie within 1 meV of each other. Near the zone-boundary point k = (1, 0, 0) they part by 2αk, with a linear coefficient α of 0.10 eV Å across [0 0 1] and next to nothing along it. The spins turn the opposite way to k as k goes round the point, in Dresselhaus's pattern. Their component along any one axis makes up at most 50% of their squared length, with each direction of k weighted by its splitting squared. Rashba's pattern makes up 0% of the spins' squared length, with the same weights."]}, "run_times": {"this_property": ["r²SCAN+SOC single point with band energies (18 atoms, 32 k-points, with a search for the band edges over many further k-points): 41 s on 16 vCPUs (AMD EPYC)."]}}